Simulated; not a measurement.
{"formula": "Ti6GaP2", "space_group": "P-62m", "property": "electric field gradients and quadrupole couplings", "method": {"name": "r²SCAN", "program": "dft", "known_error": "In our tests on 74 crystals, 83 quadrupole couplings of various elements lay typically 10% from the measured ones, and within 25% four times in five, though small ones can be far off."}, "notes": ["The gradients are for atoms at rest. Vzz is the tensor's principal value of largest size. A coupling is the size of eQVzz/h, for the isotope's tabulated quadrupole moment Q (Stone, IAEA, INDC(NDS)-0833, 2021). A site's number counts its element's sites in the structure's order."], "caution": "Some of these results are doubtful; see the notes after them.", "values": {"sites": {"Ti1": {"Vzz_1e21_V_per_m2": -4.39, "asymmetry": 0.35, "isotope": "49Ti", "quadrupole_coupling_size_MHz": 26.2, "highest_NQR_line_MHz": 5.54}, "Ti2": {"Vzz_1e21_V_per_m2": -1.78, "asymmetry": 0.46, "isotope": "49Ti", "quadrupole_coupling_size_MHz": 10.6, "highest_NQR_line_MHz": 2.23}, "Ga": {"Vzz_1e21_V_per_m2": -3.32, "asymmetry": 0.0, "Vzz_axis": "along c", "isotope": "69Ga", "quadrupole_coupling_size_MHz": 13.7, "highest_NQR_line_MHz": 6.86}, "P": {"Vzz_1e21_V_per_m2": 1.62, "asymmetry": 0.0}}}, "structure": {"cell": {"a": 6.722, "c": 3.524}, "sites": [["Ti", "3f", 0.4146, 0, 0], ["Ti", "3g", 0.7381, 0, 0.5], ["Ga", "1a", 0, 0, 0], ["P", "2d", "1/3", "2/3", 0.5]], "relaxed_in": "r²SCAN", "starting_structure": "a calculated one from the Open Quantum Materials Database"}, "ground_state": {"method": "r²SCAN", "program": "dft", "energy_above_hull_meV_per_atom": 47, "magnetic_order": "none"}, "notes_on_the_results": {"notes": ["By Löwdin's projections, Ga's p orbital along the axis of Vzz holds 0.92 electrons, and the two across it 1.02 each on average. These counts move charge from anions to cations, so they compare only between sites with like neighbours, and to about 0.03 electron. In our tests an imbalance of under 0.2 electron followed the gradient poorly.", "At Ti1, Ti2 and P, a coarser mesh of k-points may change the gradient by up to a quarter, or by 0.04 × 10²¹ V/m² where it is small."]}, "run_times": {"this_property": ["r²SCAN single point with electric field gradients (9 atoms, 3,312 k-points): 15 s on 16 vCPUs (AMD EPYC).", "r²SCAN single point with electric field gradients (9 atoms, 1,800 k-points): 40 s on 4 vCPUs (AMD EPYC).", "r²SCAN single point (9 atoms, 896 k-points): 32 s on 4 vCPUs (AMD EPYC).", "Together these used 8.8 vCPU-minutes."]}}